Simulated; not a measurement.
{"formula": "CsScCl2F2", "space_group": "P4/mmm", "property": "electric field gradients and quadrupole couplings", "method": {"name": "r²SCAN+rVV10", "program": "dft", "known_error": "In our tests on 74 crystals, 83 quadrupole couplings of various elements lay typically 10% from the measured ones, and within 25% four times in five, though small ones can be far off."}, "notes": ["The gradients are for atoms at rest. Vzz is the tensor's principal value of largest size. A coupling is the size of eQVzz/h, for the isotope's tabulated quadrupole moment Q (Stone, IAEA, INDC(NDS)-0833, 2021).", "The remaining notes are on the crystal's structure and ground state.", "The gap of a halide in r²SCAN+rVV10 is typically 25 to 35% too narrow, by our tests."], "structure": {"cell": {"a": 4.061, "c": 8.764}, "sites": [["Cs", "1a", 0, 0, 0], ["Sc", "1d", 0.5, 0.5, 0.5], ["Cl", "2h", 0.5, 0.5, 0.2166], ["F", "2e", 0, 0.5, 0.5]], "relaxed_in": "r²SCAN+rVV10", "starting_structure": "a calculated one, made by putting other elements into a structure from the Materials Project or the Crystallography Open Database and relaxing it with the learned potential PET-OMat"}, "values": {"sites": {"Cs": {"Vzz_1e21_V_per_m2": -4.58, "asymmetry": 0.0, "isotope": "133Cs", "quadrupole_coupling_size_MHz": 0.38, "highest_NQR_line_MHz": 0.081}, "Sc": {"Vzz_1e21_V_per_m2": 2.82, "asymmetry": 0.0, "isotope": "45Sc", "quadrupole_coupling_size_MHz": 15.0, "highest_NQR_line_MHz": 3.22}, "Cl": {"Vzz_1e21_V_per_m2": 5.24, "asymmetry": 0.0, "Vzz_axis": "along c (towards a neighbouring Sc)", "isotope": "35Cl", "quadrupole_coupling_size_MHz": 10.4, "highest_NQR_line_MHz": 5.18}, "F": {"Vzz_1e21_V_per_m2": 6.13, "asymmetry": 0.02}}}, "ground_state": {"method": "r²SCAN+rVV10", "program": "dft", "energy_above_hull_meV_per_atom": 18, "magnetic_order": "none"}, "notes_on_the_results": {"notes": ["By Löwdin's projections, Cl's p orbital along the axis of Vzz holds 1.76 electrons, and the two across it 1.85 each on average. These counts move charge from anions to cations, so they compare only between sites with like neighbours, and to about 0.03 electron. In our tests an imbalance of under 0.2 electron followed the gradient poorly."]}, "run_times": {"this_property": ["r²SCAN+rVV10 single point with electric field gradients (6 atoms, 294 k-points): 10 s on 4 vCPUs (Intel Xeon).", "r²SCAN+rVV10 single point (6 atoms, 294 k-points): 9 s on 4 vCPUs (Intel Xeon).", "Together these used 76 vCPU-seconds."]}}